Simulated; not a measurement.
{"formula": "Ag2HgSiS4", "space_group": "I-42m", "property": "point defect", "of": {"defect": "P on Si's site"}, "method": {"name": "r²SCAN supercell at one k-point, searched from several starting structures in PBEsol, corrected for its size, and set against HSE06's band edges", "program": "VASP 6.6.1, with our DFT code for the band edges and the permittivity, and pydefect 0.10.1 for the correction"}, "notes": ["Charges from +1 to −1 were calculated, in a supercell of 48 atoms whose images lie 10.5 Å apart. There, at one mean-value k-point, away from Γ, VASP relaxed ten defect structures with PBEsol, and then, with r²SCAN, the best at each charge that the defect held. A relaxation stops, often at its first step in the second functional, once it is predicted to gain under 4 meV more in the first or 8 meV in the second, and that gain is counted. One that runs out of steps may have up to 50 meV left. The size correction (after Kumagai and Oba) uses a static permittivity of 9.4 to 15.1 by axis.", "Only the nearest neighbours are listed, so longer bonds may be left out.", "The remaining notes are on the crystal's structure and ground state.", "r²SCAN puts Cu's and Ag's filled d levels too high, so such a compound's gap is typically 0.6 to 1.1 eV too narrow, and can close."], "caution": "The crystal's structure or ground state is in some doubt; see the notes after the results.", "values": {"host_band_gap_eV": 1.53, "stable_charges": [1, 0], "transition_levels": [{"charges": "+1/0", "above_valence_band_eV": 1.51, "below_conduction_band_eV": 0.02, "kind": "shallow donor"}], "formation_energy_with_fermi_level_at_valence_band_top_eV": {"+1": -0.46, "0": 1.05, "-1": 3.1}, "formation_energy_with_fermi_level_in_mid_gap_eV": 0.3, "growth_for_these_energies": {"favours_the_defect": "most", "chemical_potentials_from_elements_at_0_K_eV": {"P": -0.07, "Si": -1.33}, "in_equilibrium_with": ["solid HgS from the Materials Project", "solid Ag₄HgSi₂S₇ (structure by analogy)", "solid SiS₂ from the Materials Project", "solid Ag₂Hg₃P₁₀ from our own calculations", "solid Ag₃PS₄ from the Materials Project"]}}, "structure": {"cell": {"a": 5.567, "c": 11.573}, "sites": [["Ag", "4d", 0, 0.5, 0.25], ["Hg", "2a", 0, 0, 0], ["Si", "2b", 0, 0, 0.5], ["S", "8i", 0.2155, 0.2155, 0.3873]], "relaxed_in": "r²SCAN", "starting_structure": "a calculated one, made by putting other elements into a structure from the Materials Project or the Crystallography Open Database and relaxing it with the learned potential PET-OMat"}, "ground_state": {"method": "r²SCAN", "program": "our DFT code", "energy_above_hull_meV_per_atom": 10, "magnetic_order": "none"}, "notes_on_the_results": {"notes": ["Aligned by the mean electrostatic potential, HSE06's valence-band top lies 0.49 eV below r²SCAN's, and its conduction-band bottom 0.24 eV above r²SCAN's, whose gap is 0.80 eV with the supercell's settings. These values leave out spin–orbit coupling, which hardly changes the ground state's gap. Unless it is said below, a deep level stays put while those edges move, so its depth changes by that edge's shift.", "The level (+1/0) is shallow: no deeper state of its electron was found by a search that began in PBEsol, and a hydrogen-like model with a calculated band mass of 0.2 free-electron masses binds it by roughly 0.017 eV. No negative state was found to be stable in the gap (though the crossing (+1/−1) lies only 0.25 eV inside the conduction band).", "At a charge of +1, it has 4 S at 2.07 Å, where Si had 4 S at 2.14 Å.", "At a charge of −1 it or the atoms near it can rearrange, but the best such structure that was found misses being stable by 0.52 eV where it comes nearest: it has 4 S at 2.16 to 2.30 Å, where Si had 4 S at 2.14 Å.", "These energies put the crystal 2 meV per atom above its competing phases of other formulas, which is within the functional's error, so it is taken as level with them, which narrows the chemical potentials' range or fixes them.", "With the Fermi level less than 0.46 eV above the valence-band top its energy is below zero, so it would form until it had pushed the Fermi level back.", "The remaining notes are on the crystal's structure and ground state.", "The crystal lies 10 meV per atom above another structure of this formula, one built by analogy with a form of Cu₂HgSiS₄, in space group Pmn2_1."], "on_the_method": {"known_error": "Twenty donors' levels were 0.15 eV from measured ones on average, but the seven deeper than 0.1 eV were 0.4 off and the worst 1.4; formation energies were 0.5 eV off for Schottky and Frenkel pairs, nearly all in halides, and a like calculation of neutral oxygen vacancies was 0.8 eV off."}}, "run_times": {"this_property": ["Our DFT code, HSE06 single point with band energies (8 atoms, 75 k-points, bands at 3 k-points): 37 s on 16 vCPUs (AMD EPYC).", "Our DFT code, r²SCAN single point with band energies (8 atoms, 147 k-points, bands at 4 k-points): 7 s on 4 vCPUs (AMD EPYC).", "Our DFT code, r²SCAN DFPT Γ-point phonons, permittivity and Born charges with their ground state (8 atoms, 147 k-points, 8×8×8 k-mesh for the density and further k-points of its own for the field's response): 43 s on 16 vCPUs (AMD EPYC).", "Our DFT code, r²SCAN DFPT Γ-point phonons with their ground state (8 atoms, 600 k-points): 47 s on 16 vCPUs (AMD EPYC).", "pydefect, finite-size charge corrections, 9 runs: 1 to 4 s each on 4 vCPUs (AMD EPYC), summing to 19 s.", "Its runs, timed or not, include those on the perfect crystal, and any on an element, but not those behind its hull of competing phases."]}}